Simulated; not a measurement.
{"material": "amorphous SiO₂/largely crystalline HfO₂ with an oxide layer of 50% Dy and 50% P", "family": "dipole layers between amorphous silica and largely crystalline hafnia", "design": {"dopant": "Dy", "codopant": "P", "share": 50}, "added_cations_1e14_per_cm2": {"Dy": 3.63, "P": 3.63}, "method": "Learned potentials made this structure. NEP89 quenched the two films, and PET-MAD relaxed them, and then, with every mass set to 25 u, melted the middle of the stack at 5000 K, held it at 3200 K for 4.5 ps, cooled it to 1400 K in 9 ps and then to 100 K, and relaxed it. r²SCAN in our DFT code at 500 eV (PAW, Γ point, dipole correction) then relaxed it for up to 12 steps, towards 0.12 eV/Å. Atoms tagged 0 stayed where the potentials put them, and those tagged 2 moved as one body. The undoped stacks' and crystalline oxides' values were calculated beforehand in our DFT code, with the same PAW files. A threshold shift is the vacuum step of a blank, which is the same stack with a layer of HfO₂, less this stack's. The learned potential is poor for open 4f shells, so it melted Y in place of Dy, and only the DFT relaxation tells the two apart. There Dy is trivalent, with its 4f electrons held in the core, so their levels are left out of the gap. In trials with P alone, no chain of bonds joined the silica to the hafnia in 3 of 16 cells. The shift of such a cell is that of two separate faces with the oxide between them, and not of a bonded gate stack.", "check_against_measurements": "This method missed its check: for six elements, differences between mean shifts were 0.32 V off, where 0.25 was allowed and predicting no change gives 0.44. That supports a large change's direction, and not its size. The other quantities are unchecked. Measured with Dy alone, in other stacks: about −0.25 V from a 1 nm cap, of which an unknown share reached the interface (Van Elshocht et al., Journal of Vacuum Science and Technology B 27, 209, 2009). No measured shift was compared for P.", "limits": "There is no silicon channel, gate metal or fixed charge, and the layer was put at the interface by hand. The potentials have no explicit long-range electrostatics. PET-MAD's energies favour large dipoles more than r²SCAN's do, so it probably exaggerates differences between layers. The slab's free faces can set its gap. The melt's height is fixed by an assumed volume for each oxide, which the added thickness mostly repeats.", "note": "This is one small glass. Its step scatters from glass to glass by 0.6 to 1.2 V, depending on the layer, so only the mean of many is a prediction. A state's shares are as our DFT code divides it among the atoms, and another division would give other shares.", "caution": "Some of these results are doubtful; see the notes after them.", "zero_of_the_shifts": "The blank only adds HfO₂ to HfO₂, which should shift nothing, yet its vacuum step lies 0.26 ± 0.05 V from that of the stack with no layer, for an unknown cause. So the zero of these shifts is unsure by about that much, and those from the blank were mostly more negative than the measured ones. This layer's mean shift is negative from the blank and positive from the stack with no layer, so the calculation doesn't show which way it moves a threshold.", "threshold_shift_of_all_cells_V": {"mean": -0.204, "standard_error": 0.08, "cells": 128, "mean_from_the_stack_with_no_layer": 0.061}, "r2SCAN": {"vacuum_step_hafnia_less_silica_eV": -1.89, "slab_gap_eV": 3.87, "highest_filled_state_shares": {"Si": 0.03, "O": 0.95, "Hf": 0.01, "Dy": 0.01, "P": 0.0}, "lowest_empty_state_shares": {"Si": 0.0, "O": 0.4, "Hf": 0.6, "Dy": 0.0, "P": 0.0}, "threshold_shift_V": 0.289, "largest_force_left_eV_per_angstrom": 0.058, "dopants": {"Dy": {"effective_coordination_number": 5.14, "oxygen_bond_angstrom": 2.278, "share_of_its_oxygens_on_Si": 0.14, "share_of_its_oxygens_on_Hf": 0.52}, "P": {"effective_coordination_number": 3.88, "oxygen_bond_angstrom": 1.543, "share_of_its_oxygens_on_Si": 0.12, "share_of_its_oxygens_on_Hf": 0.38}}, "Si_O_Si_bridges": 46, "oxygens_on_one_Si": 4, "O_O_bonds": 0}, "structure_from_the_learned_potentials": {"cell_angstrom": [10.5, 10.5, 30.0], "elements": "Si Si Si Si O Si O O O O O O O O Si O Si O O O O Si Si O Si O Si Si O Si O Si O O Si O O Si Si O Si O O O Si O Si O O O O O O O O Si O O O Si O O O O O O Si O O O Si O O O O Hf Hf Hf O O Hf O Hf O Hf O O Hf O O Hf Hf O O Hf Hf O O Hf Hf O O O O Hf O O Hf O Hf O O Hf O O O O O O O Hf O O O O Hf Hf O O O O O Hf Hf O O O O O O O O Hf Hf Dy P O O P O O O Dy O P O O O O O O O O Dy Dy P O O", "tags": "101101010100101010011001100100000010100100011100110111110010110101011110122222222111122111122121111111221112212121212212111211212211122212122222111111111111111111111111", "positions_angstrom": [[5.201, 9.946, 11.871], [0.029, 0.477, 6.408], [4.976, 2.436, 12.586], [1.344, 1.048, 10.09], [0.359, 4.674, 5.769], [9.256, 2.496, 11.175], [9.82, 3.483, 7.791], [8.619, 1.144, 11.86], [0.684, 6.24, 7.978], [6.795, 9.596, 12.004], [0.181, 1.954, 5.756], [3.672, 9.9, 8.06], [10.172, 7.505, 10.281], [10.15, 7.222, 5.78], [4.6, 3.849, 9.783], [7.643, 7.976, 5.858], [10.323, 6.181, 9.34], [6.54, 6.491, 7.656], [8.519, 3.264, 5.488], [4.894, 10.259, 10.311], [1.365, 8.279, 12.265], [5.299, 6.483, 8.668], [2.772, 0.63, 7.458], [3.596, 3.007, 13.068], [8.282, 10.053, 11.54], [7.267, 3.893, 7.71], [9.726, 9.904, 8.929], [2.118, 5.026, 11.132], [4.418, 3.445, 8.159], [9.18, 8.419, 6.284], [9.658, 9.838, 5.608], [4.358, 3.107, 6.589], [4.987, 6.878, 5.577], [2.139, 1.494, 8.687], [10.439, 4.793, 12.971], [1.559, 10.446, 6.616], [4.147, 8.734, 12.324], [0.732, 6.16, 6.348], [6.57, 6.749, 6.067], [5.243, 7.97, 9.268], [3.713, 6.039, 6.24], [9.44, 8.628, 7.903], [3.912, 6.239, 7.844], [5.301, 2.955, 11.01], [4.158, 9.166, 9.387], [2.931, 6.372, 11.549], [8.556, 4.02, 8.665], [9.779, 0.637, 7.852], [4.977, 0.809, 12.67], [10.055, 6.345, 12.657], [2.232, 6.563, 5.847], [0.166, 2.146, 10.465], [5.407, 5.28, 9.752], [9.319, 8.992, 12.247], [8.331, 3.163, 10.02], [10.352, 7.79, 11.891], [7.074, 5.351, 5.417], [8.817, 5.601, 8.988], [9.473, 3.631, 12.354], [9.993, 3.36, 6.179], [0.747, 5.224, 10.274], [2.184, 0.903, 11.424], [3.708, 4.437, 5.892], [0.588, 10.108, 9.764], [3.584, 1.677, 6.5], [1.451, 4.383, 12.494], [7.146, 3.866, 6.085], [3.072, 4.055, 10.299], [2.846, 8.531, 10.091], [8.453, 9.949, 9.925], [2.839, 8.006, 11.62], [5.812, 2.971, 5.855], [0.734, 5.658, 20.874], [0.7, 6.723, 24.53], [7.703, 6.723, 24.523], [4.203, 0.104, 23.052], [5.952, 2.769, 24.153], [7.702, 0.106, 23.054], [5.952, 4.239, 22.76], [9.455, 6.768, 22.567], [9.452, 2.768, 24.16], [7.742, 0.345, 20.902], [4.196, 9.74, 19.107], [6.006, 0.326, 18.975], [0.64, 4.403, 19.066], [5.954, 6.767, 22.567], [9.453, 4.24, 22.769], [3.108, 0.983, 16.494], [2.199, 5.865, 18.745], [4.234, 5.69, 20.802], [7.774, 9.659, 19.244], [7.703, 5.354, 23.05], [7.698, 3.916, 24.58], [0.623, 2.966, 20.577], [0.703, 5.356, 23.056], [7.733, 4.326, 19.316], [2.295, 8.484, 18.772], [7.638, 8.169, 20.624], [0.665, 9.746, 19.193], [2.46, 1.915, 20.442], [2.357, 3.21, 18.764], [6.062, 3.247, 18.914], [2.449, 1.52, 22.57], [2.451, 9.492, 22.769], [9.417, 1.822, 20.46], [7.712, 2.922, 20.802], [0.01, 4.516, 14.589], [0.7, 0.106, 23.056], [5.954, 1.516, 22.57], [5.921, 7.029, 20.543], [2.449, 6.77, 22.572], [9.509, 8.526, 18.964], [4.202, 5.355, 23.051], [6.049, 8.293, 18.536], [4.204, 6.721, 24.526], [10.479, 0.716, 14.972], [9.451, 9.491, 22.764], [4.203, 3.914, 24.578], [7.02, 6.99, 16.527], [5.953, 9.488, 22.763], [5.909, 1.813, 20.444], [4.189, 2.924, 20.62], [0.736, 8.214, 20.705], [0.702, 1.474, 24.531], [7.593, 5.618, 20.925], [9.504, 7.065, 20.453], [2.452, 2.768, 24.156], [9.25, 3.097, 18.739], [7.701, 9.165, 24.58], [0.699, 9.166, 24.581], [2.616, 0.566, 18.966], [9.302, 0.54, 18.878], [2.386, 7.044, 20.402], [2.451, 8.019, 24.157], [4.203, 9.163, 24.58], [0.702, 3.916, 24.583], [4.243, 0.398, 20.903], [7.702, 1.473, 24.53], [0.663, 0.423, 20.833], [4.202, 1.472, 24.525], [2.452, 4.241, 22.767], [9.452, 1.519, 22.573], [5.953, 8.017, 24.153], [9.451, 8.017, 24.153], [8.816, 1.68, 16.549], [1.135, 4.366, 15.723], [9.396, 5.654, 19.038], [6.218, 5.895, 18.732], [0.088, 10.037, 15.98], [9.165, 9.93, 16.546], [3.87, 9.745, 17.07], [1.984, 5.63, 15.754], [4.151, 4.42, 18.947], [1.88, 3.048, 15.468], [5.991, 7.012, 17.552], [4.835, 2.081, 16.038], [0.311, 4.219, 17.005], [4.512, 6.764, 17.221], [7.048, 0.958, 15.412], [0.995, 0.148, 17.17], [0.788, 8.713, 15.672], [6.065, 2.775, 13.856], [4.231, 8.188, 20.454], [1.911, 1.796, 13.394], [2.471, 7.568, 16.752], [6.236, 2.262, 15.356], [7.155, 3.232, 16.128], [2.754, 0.424, 14.782]]}, "structure_after_r2SCAN": {"cell_angstrom": [10.5, 10.5, 30.0], "elements": "Si Si Si Si O Si O O O O O O O O Si O Si O O O O Si Si O Si O Si Si O Si O Si O O Si O O Si Si O Si O O O Si O Si O O O O O O O O Si O O O Si O O O O O O Si O O O Si O O O O Hf Hf Hf O O Hf O Hf O Hf O O Hf O O Hf Hf O O Hf Hf O O Hf Hf O O O O Hf O O Hf O Hf O O Hf O O O O O O O Hf O O O O Hf Hf O O O O O Hf Hf O O O O O O O O Hf Hf Dy P O O P O O O Dy O P O O O O O O O O Dy Dy P O O", "tags": "101101010100101010011001100100000010100100011100110111110010110101011110122222222111122111122121111111221112212121212212111211212211122212122222111111111111111111111111", "positions_angstrom": [[5.184, 10.018, 11.878], [0.029, 0.477, 6.408], [4.975, 2.529, 12.463], [1.382, 1.01, 10.074], [0.359, 4.674, 5.769], [9.241, 2.474, 11.165], [9.82, 3.483, 7.791], [8.552, 1.17, 11.851], [0.684, 6.24, 7.978], [6.767, 9.612, 11.998], [0.181, 1.954, 5.756], [3.672, 9.9, 8.06], [10.163, 7.576, 10.223], [10.15, 7.222, 5.78], [4.593, 3.878, 9.742], [7.643, 7.976, 5.858], [10.307, 6.224, 9.32], [6.54, 6.491, 7.656], [8.519, 3.264, 5.488], [4.903, 10.276, 10.305], [1.346, 8.31, 12.243], [5.299, 6.483, 8.668], [2.772, 0.63, 7.458], [3.591, 3.15, 12.858], [8.24, 10.081, 11.526], [7.267, 3.893, 7.71], [9.726, 9.904, 8.929], [2.137, 5.108, 11.092], [4.418, 3.445, 8.159], [9.18, 8.419, 6.284], [9.658, 9.838, 5.608], [4.358, 3.107, 6.589], [4.987, 6.878, 5.577], [2.139, 1.494, 8.687], [10.365, 4.878, 12.81], [1.559, 10.446, 6.616], [4.112, 8.818, 12.351], [0.732, 6.16, 6.348], [6.57, 6.749, 6.067], [5.24, 7.973, 9.269], [3.713, 6.039, 6.24], [9.44, 8.628, 7.903], [3.912, 6.239, 7.844], [5.318, 2.942, 10.879], [4.173, 9.18, 9.388], [2.95, 6.432, 11.553], [8.556, 4.02, 8.665], [9.779, 0.637, 7.852], [5.038, 0.912, 12.64], [9.985, 6.422, 12.554], [2.232, 6.563, 5.847], [0.241, 2.104, 10.637], [5.418, 5.294, 9.75], [9.313, 9.057, 12.222], [8.361, 3.096, 9.967], [10.332, 7.867, 11.832], [7.074, 5.351, 5.417], [8.817, 5.601, 8.988], [9.419, 3.685, 12.258], [9.993, 3.36, 6.179], [0.737, 5.295, 10.275], [2.333, 0.844, 11.32], [3.708, 4.437, 5.892], [0.585, 10.105, 9.766], [3.584, 1.677, 6.5], [1.411, 4.461, 12.43], [7.146, 3.866, 6.085], [3.063, 4.132, 10.243], [2.85, 8.561, 10.085], [8.447, 9.98, 9.913], [2.834, 8.067, 11.619], [5.812, 2.971, 5.855], [0.56, 6.403, 20.432], [0.511, 7.479, 24.056], [7.514, 7.478, 24.049], [4.014, 0.86, 22.579], [5.763, 3.524, 23.679], [7.514, 0.862, 22.58], [5.763, 4.995, 22.287], [9.266, 7.523, 22.094], [9.263, 3.524, 23.686], [7.593, 1.075, 20.421], [4.018, 10.442, 18.651], [5.809, 1.036, 18.556], [0.46, 5.103, 18.718], [5.765, 7.522, 22.094], [9.264, 4.995, 22.295], [3.011, 1.587, 16.086], [1.982, 6.626, 18.262], [4.049, 6.424, 20.322], [7.563, 10.394, 18.754], [7.514, 6.11, 22.576], [7.51, 4.672, 24.107], [0.434, 3.675, 20.194], [0.514, 6.112, 22.582], [7.558, 5.037, 18.863], [2.101, 9.211, 18.332], [7.435, 8.919, 20.152], [0.46, 10.442, 18.693], [2.315, 2.636, 19.978], [2.198, 3.999, 18.435], [5.886, 3.974, 18.46], [2.26, 2.275, 22.097], [2.262, 10.248, 22.295], [9.23, 2.532, 19.996], [7.526, 3.655, 20.36], [-0.091, 4.596, 14.418], [0.511, 0.862, 22.582], [5.765, 2.272, 22.096], [5.744, 7.757, 20.063], [2.26, 7.526, 22.098], [9.3, 9.253, 18.499], [4.013, 6.11, 22.578], [5.865, 8.984, 18.068], [4.015, 7.477, 24.052], [10.484, 1.227, 14.409], [9.262, 10.246, 22.29], [4.014, 4.669, 24.105], [6.805, 7.711, 16.022], [5.764, 10.244, 22.29], [5.723, 2.555, 19.979], [4.037, 3.67, 20.178], [0.526, 8.942, 20.23], [0.513, 2.229, 24.057], [7.417, 6.361, 20.46], [9.292, 7.802, 19.978], [2.263, 3.524, 23.682], [9.089, 3.816, 18.353], [7.512, 9.92, 24.107], [0.51, 9.922, 24.108], [2.51, 1.347, 18.436], [9.099, 1.275, 18.348], [2.195, 7.793, 19.937], [2.262, 8.774, 23.683], [4.014, 9.919, 24.106], [0.514, 4.672, 24.109], [4.024, 1.151, 20.456], [7.514, 2.229, 24.056], [0.484, 1.137, 20.318], [4.013, 2.227, 24.051], [2.264, 4.996, 22.293], [9.263, 2.275, 22.1], [5.764, 8.772, 23.679], [9.262, 8.773, 23.68], [8.886, 2.347, 16.212], [1.091, 4.726, 15.482], [9.227, 6.376, 18.586], [6.103, 6.613, 18.27], [0.033, 10.621, 15.493], [9.121, 10.551, 16.041], [3.756, 10.32, 16.682], [1.819, 6.052, 15.381], [3.998, 5.165, 18.491], [1.94, 3.462, 15.347], [5.822, 7.704, 17.086], [4.799, 2.669, 15.809], [0.219, 4.635, 16.727], [4.342, 7.362, 16.828], [7.013, 1.46, 15.435], [0.866, 0.826, 16.688], [0.727, 9.279, 15.286], [6.087, 3.029, 13.628], [4.047, 8.909, 20.009], [1.778, 2.068, 12.998], [2.301, 8.093, 16.372], [6.217, 2.748, 15.183], [7.153, 3.813, 15.793], [2.703, 0.855, 14.437]]}, "notes_on_the_results": {"known_limit": "Where our DFT code holds a lanthanide's 4f shell in the core, it uses pslibrary's PAW files with an added f projector. That projector was set by agreement with VASP, so a repeat in VASP isn't wholly independent. "}, "run_times": ["melt and quench of 2 cells with the learned potential PET-MAD, 64 runs (168 atoms): 2,572 to 6,268 s each on 4 vCPUs (AMD EPYC, Intel Xeon).", "r²SCAN relaxation in our DFT code, 128 runs (168 atoms): 143 to 1,090 s each on 16 vCPUs (AMD EPYC, Intel Xeon).", "HSE06 single point in our DFT code, 4 runs (168 atoms): 658 to 1,428 s each on 16 vCPUs (AMD EPYC, Intel Xeon)."]}